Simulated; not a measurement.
{"formula": "TmZn", "space_group": "Pm-3m", "property": "the elastic constants, and the bulk, shear and Young's moduli", "method": {"name": "small strains, starting from the crystal as relaxed in BEEF-vdW", "program": "VASP 6.6.1", "run_in": "BEEF-vdW", "as_run": ["VASP strained the relaxed crystal, in BEEF-vdW."], "in_general": "The cell is strained slightly along each independent direction, its atoms are relaxed, and the elastic constants are read from the stresses, in the ground state's own method and magnetic order. The moduli are Hill's means for a dense polycrystal at 0 K. They say how a perfect crystal gives at first, and nothing of when it yields or breaks. Our DFT code, VASP or ABINIT gives the forces and stresses, and our own scripts fit the constants to them. Outside our DFT code they also relax the atoms, and they correct VASP's stress for its cutoff.", "caveats": ["Our PAW files hold the 4f electrons of Tm in the core, as those of a trivalent ion, so its 4f moments and levels are left out unless a method treats that shell by name."]}, "notes": ["VASP strained the relaxed crystal, in BEEF-vdW."], "structure": {"cell": {"a": 3.529}, "sites": [["Tm", "1a", 0, 0, 0], ["Zn", "1b", 0.5, 0.5, 0.5]], "relaxed_in": "BEEF-vdW", "starting_structure": "a measured one from the Crystallography Open Database"}, "values": {"bulk_modulus_in_GPa": 65, "shear_modulus_in_GPa": 35, "Young's_modulus_in_GPa": 88}, "notes_on_the_results": {"notes": ["Elastic constants in GPa (atoms relaxed under strains of about 2%): C₁₁ = 93.2, C₁₂ = 50.3, C₄₄ = 48.1.", "A polycrystal, by Hill's mean: bulk modulus 64.6 GPa, shear modulus 34.8 GPa, Young's modulus 88.5 GPa, Poisson's ratio 0.27."]}, "run_times": {"this_calculation": ["The learned potential PET-OMat, finite-difference Hessian to precondition DFT's relaxation, 2 runs (2 atoms): 1 s each on 4 vCPUs (Intel Xeon).", "VASP, BEEF-vdW relaxation in a fixed cell for the elastic constants, 2 runs (2 atoms, 23×23×23 k-mesh, 1 step): 2.5 to 2.8 min each on 16 vCPUs (AMD EPYC).", "Together these used 85 vCPU-minutes."]}}